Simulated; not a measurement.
{"formula": "ZrMnRuRh", "space_group": "F-43m", "property": "optical response and colour of a metal", "method": {"name": "r²SCAN", "program": "dft", "known_error": "In our tests on 21 metals, its reflectance near 633 nm missed the measured one by 4 percentage points in the median, but by 19 to 28 in copper, TiN and AuAl₂, and in an earlier test by 38 in VN."}, "notes": ["The spectrum is that of independent particles, without local fields or spin–orbit coupling. The free electrons' damping isn't calculated, but taken as 0.1 eV. The transitions between bands are smeared by 0.1 eV, and their lifetimes, which would smooth peaks and dips, are left out.", "A reflectance is a flat surface's at normal incidence, and the colour is that of its mirror reflection in daylight. They and ε are means over polarisations. The film is free-standing and has that mean ε, and the sunlight is AM1.5G. The sphere is far smaller than the wavelength, and a value for a range is a mean over photon energy.", "These are the figures of the magnetic order that is given, and can change much with that order. The plasma energy and colour can be far off if the moments are false.", "The lowest plasmon is taken as the first energy at which ε₁ rises through zero with an ε₂ under 2, or under 5 if that zero is sharp. The strongest peak of energy loss can lie far higher. Over 8 eV ε₁ often grazes zero, so the plasmon can be many eV wide, and another zero could have counted. Its energy hasn't been tested against measurement.", "The remaining notes are on the crystal's structure and ground state.", "r²SCAN can give a metal moments that are too large, or that the real one lacks, and can choose the wrong order."], "structure": {"cell": {"a": 6.307}, "sites": [["Zr", "4a", 0, 0, 0], ["Mn", "4b", 0.5, 0.5, 0.5], ["Ru", "4c", 0.25, 0.25, 0.25], ["Rh", "4d", 0.75, 0.75, 0.75]], "relaxed_in": "r²SCAN", "starting_structure": "a calculated one from the Alexandria database"}, "values": {"unscreened_plasma_energy_of_free_electrons_eV": 3.95, "lowest_plasmon_eV": 10.08, "interband_onset_eV": null, "reflectance_percent": {"450 nm": 55, "550 nm": 52, "633 nm": 57, "650 nm": 57}, "permittivity_at_633_nm": {"ε1": 1.5, "ε2": 26}, "interband_ε2": {"0.5 eV": 50, "0.75 eV": 58, "1 eV": 30, "1.25 eV": 35, "1.5 eV": 32, "2 eV": 24, "3 eV": 20, "5 eV": 12}, "colour_CIELAB": {"L*": 78, "a*": 3, "b*": -2, "C*": 3}, "sunlight_absorbed_by_an_opaque_piece_percent": 42, "daylight_through_a_10_nm_film_percent": 19, "absorption_of_a_small_sphere_in_water_um2_per_um3": {"400 to 700 nm": 11, "700 to 1350 nm": 4.1}, "mean_interband_ε2_from_800_to_2500_nm": 41}, "ground_state": {"method": "r²SCAN", "program": "dft", "energy_above_hull_meV_per_atom": 30, "magnetic_order": "ferromagnetic"}, "notes_on_the_results": {"notes": ["The mean ε₁ first rises through zero at 0.46 eV, but with an ε₂ of 62 that is too damped to count as a plasmon. The lowest zero that is sharp, or has little loss, is the plasmon at 10.08 eV.", "Up to 8 eV, the mean ε₂ of the transitions between bands has a local peak of 63 at 0.7 eV. It is already over 1 at 0.3 eV, the lowest energy that is looked at, so no onset is given. A clear window, in which it stays under 1 just above the plasmon, is looked for only where the plasmon lies under 5 eV.", "The absorption of a small sphere of it in water has no strong, clear peak between 0.5 and 5 eV, but rises to 42 μm² per μm³ by 5 eV. The sphere's plasmon needs ε₁ near −3.5 and a small ε₂."]}, "run_times": {"this_property": ["r²SCAN single point with independent-particle optics (4 atoms, 16×16×16 k-mesh, 73 bands, k·p interpolation between the k-points, spin-polarised): 2.4 min on 4 vCPUs (AMD EPYC)."]}}